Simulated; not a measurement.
{"formula": "K6PdAs2", "space_group": "R-3m", "property": "band gap", "method": {"name": "HSE06, without phonons or spin–orbit coupling, but for the values that name the coupling", "program": "dft", "known_error": "In our tests on nine compounds of Pd, Pt or Ir without moments, none an oxide, fluoride or chloride, HSE06 missed the measured gap by 0.3 eV on average, either way."}, "notes": ["The change that spin–orbit coupling makes to the gap is from HSE06 made self-consistent with it.", "Coordinates of k are in the reciprocal axes of the conventional cell."], "structure": {"cell": {"a": 5.664, "c": 30.508}, "sites": [["K", "6c", 0, 0, 0.1909], ["K", "6c", 0, 0, 0.301], ["K", "6c", 0, 0, 0.4144], ["Pd", "3a", 0, 0, 0], ["As", "6c", 0, 0, 0.0832]], "relaxed_in": "r²SCAN+rVV10", "starting_structure": "a calculated one from the Alexandria database"}, "values": {"band_gap_eV": 0.45, "gap_type": "indirect", "valence_top_at": "zone-boundary point k = (0.5, 0, 0.5)", "conduction_bottom_at": "Γ", "least_direct_gap_eV": 0.51, "least_direct_gap_at": "Γ", "band_gap_with_spin_orbit_eV": 0.43, "gap_type_with_spin_orbit": "direct", "valence_top_with_spin_orbit_at": "Γ", "least_direct_gap_with_spin_orbit_eV": 0.43}, "ground_state": {"method": "r²SCAN+rVV10", "program": "dft", "energy_above_hull_meV_per_atom": 6, "band_gap_eV": 0.11, "magnetic_order": "none"}, "run_times": {"this_property": ["HSE06 single point with band energies, 4 runs (9 atoms): from 11 s (49 k-points, bands at 3 k-points) to 35 s (50 k-points, bands at 2 k-points) on 16 vCPUs, summing to 79 s.", "r²SCAN+SOC single point with band energies (9 atoms, 49 k-points, with a search for the band edges over many further k-points): 7 s on 16 vCPUs (AMD EPYC).", "HSE06+SOC single point with band energies, 2 runs (9 atoms, 49 k-points): 89 s (bands at 1 k-point) and 2.6 min (bands at 3 k-points) on 32 vCPUs (Intel Xeon).", "r²SCAN single point, 2 runs (9 atoms): 7 s (32 k-points) and 19 s (196 k-points) on 4 vCPUs (Intel Xeon).", "r²SCAN single point with band energies, 2 runs (9 atoms, 100 k-points): 14 s (bands at 8 k-points) and 16 s (bands at 51 k-points) on 4 vCPUs (Intel Xeon).", "Together these used 2.6 vCPU-hours."]}}